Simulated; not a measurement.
{"formula": "PmYNb2O8", "space_group": "I-4", "property": "relaxed structure and formation energy", "method": {"name": "r²SCAN", "program": "our DFT code", "known_error": "On compounds of trivalent lanthanides with 4f in the core in our tests, it missed measured volumes by 1.5% and five formation enthalpies by 0.1 eV per atom on average. Its competing phases and elements may have used any of our builds. Put on one zero, their energies agreed within 0.13 meV per atom in nine of ten, but about one magnetic run in fifty ended in another state."}, "notes": ["A learned potential took the relaxation's first steps, and DFT finished it. No distortion of lower symmetry was looked for, except any that an order of spins or orbitals brings, so the crystal may be unstable against one.", "The hull is built from a list of measured and predicted phases of these elements, in the same method. Most of those were relaxed by a learned potential and then loosely by DFT, which in a few left the potential's cell as it was.", "The density takes Pm's mass number as 145.", "A label such as Nb1 counts that element's sites, in the structure's order.", "Our list of phases has no other structure of this formula, so none was compared.", "Pm is calculated as trivalent, with its 4f electrons held in the core, so their moment and levels are left out. Its PAW file is pslibrary's, regenerated with an added f projector that was set by agreement with VASP.", "Holding 4f in the core leaves false steps in formation energy from one lanthanide to the next. In our tests against measurement, and relative to La₂O₃, the sesquioxides in plain r²SCAN are bound too weakly by 0.4 eV for each Pr, 0.25 for Nd and 0.1 for Sm, and too strongly by up to 0.1 for Tb to Er and 0.2 for Tm. Gd's and Lu's, with 4f in the valence, are 0.15 and 0.2 too weak on that scale. The steps are smaller in alloys. The energy above the hull mostly cancels these steps. A frozen 4f shell overstates the lanthanides' contraction. In our r²SCAN tests against measured cells, insulators' volumes were typically 2% too large with Pr or Nd and 1 to 2% too small with Dy to Tm, against 0.5% too large with Y, La or Lu.", "Promethium has no stable isotope, so this crystal is radioactive.", "The gap in r²SCAN is usually too narrow, but the 4f levels that are left out, above all Pr's and Tb's, can really lie inside a wide gap, and make the real one narrower still."], "structure": {"cell": {"a": 5.253, "c": 11.152}, "sites": [["Pm", "2a", 0, 0, 0], ["Y", "2c", 0, 0.5, 0.25], ["Nb", "2b", 0, 0, 0.5], ["Nb", "2d", 0, 0.5, 0.75], ["O", "8g", 0.1682, 0.249, 0.4099], ["O", "8g", 0.177, 0.7477, 0.837]], "relaxed_in": "r²SCAN", "before_relaxation": {"source": "a calculated one from the Alexandria database", "space_group": "I-4", "cell": {"a": 5.307, "c": 11.301}, "sites": [["Pm", "2a", 0, 0, 0], ["Y", "2c", 0, 0.5, 0.25], ["Nb", "2b", 0, 0, 0.5], ["Nb", "2d", 0, 0.5, 0.75], ["O", "8g", 0.1677, 0.2517, 0.4102], ["O", "8g", 0.1753, 0.7506, 0.8371]]}}, "values": {"formation_energy_eV_per_atom": -3.435, "energy_above_hull_meV_per_atom": 6, "band_gap_eV": 4.43, "gap_is_direct": false, "least_direct_gap_eV": 4.52, "density_g_per_cm3": 5.91, "volume_Å3_per_atom": 12.82, "magnetic_order_without_4f_moments": "none", "dimensions_of_bonding": 3, "is_polar": false, "nearest_neighbours_Å": {"Nb–O": 1.87, "Y–O": 2.36, "Pm–O": 2.41}, "neighbours": {"Pm": "8 O (4 at 2.41 and 4 at 2.43 Å) [PmO₈ triangular dodecahedron]", "Y": "8 O (4 at 2.36 and 4 at 2.39 Å) [YO₈ triangular dodecahedron]", "Nb1": "4 O at 1.87 Å [NbO₄ tetrahedron, angles 107 to 115°]", "Nb2": "4 O at 1.87 Å [NbO₄ tetrahedron, angles 106 to 118°]", "O1": "1 Nb at 1.87 Å, 1 Y at 2.39 Å and 1 Pm at 2.41 Å", "O2": "1 Nb at 1.87 Å, 1 Y at 2.36 Å and 1 Pm at 2.43 Å"}, "shortest_distances_of_other_pairs_Å": {"Pm–Nb": 3.71, "Y–Nb": 3.71, "Pm–Y": 3.83, "Nb–Nb": 3.83}, "lowest_mixture_of_other_formulas": [{"formula": "PmNbO4", "space_group": "C2/c", "share_of_atoms": 0.5, "formation_energy_eV_per_atom": -3.42, "structure_is_by_analogy": true}, {"formula": "YNbO4", "space_group": "C2/c", "share_of_atoms": 0.5, "formation_energy_eV_per_atom": -3.463, "structure_is_from": "the Materials Project"}], "energy_above_that_mixture_meV_per_atom": 6}, "notes_on_the_results": {"notes": ["Through its 8 O, Pm shares edges with 4 Y, and corners with 8 Nb. Through its 8 O, Y shares edges with 4 Pm, and corners with 8 Nb. Through its 4 O, each Nb shares corners with 4 Pm and 4 Y.", "The formation energy is relative to double hcp Pm, hcp Y (ferromagnetic in r²SCAN, unlike the real metal; the moments lower that metal by about 40 meV per Y atom), bcc Nb and O₂ molecules.", "No moments survive from a start with parallel spins.", "The band gap is indirect, from the zone-boundary point k = (0, 0, 1) to a point near k = (0.55, 0.42, 0.04). The least direct gap lies at the zone-boundary point k = (0, 0, 1). Here k is in the reciprocal axes of the conventional cell."]}, "run_times": {"relaxation_and_ground_state": ["The learned potential PET-OMat, first guess at the structure, which DFT may not use (12 atoms): 11 s on 4 vCPUs (AMD EPYC).", "Our DFT code, r²SCAN single point, 2 runs (12 atoms): 14 s (245 k-points) and 17 s (75 k-points, spin-polarised) on 4 vCPUs (Intel Xeon).", "Our DFT code, r²SCAN relaxation (12 atoms, 75 k-points, 5 steps): 18 s on 4 vCPUs (Intel Xeon).", "Our DFT code, r²SCAN single point with band energies, 3 runs (12 atoms, 75 k-points): from 12 s (bands at 15 k-points) to 28 s (bands at 82 k-points) on 4 vCPUs (Intel Xeon), summing to 60 s.", "Together these used 8.0 vCPU-minutes."]}}